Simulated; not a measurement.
{"material": "amorphous Si₈₈Al₁₂ oxynitride with 66% N", "nominal_atomic_percent": {"Al": 4.88, "N": 39.16, "O": 20.17, "Si": 35.79}, "how_its_cells_were_made": "The learned potential PET-MAD-S 1.6 cooled 6 melts of about 100 atoms (starting temperature 3700 to 4200 K) at 82 to 91 K/ps, with its pressure corrected to DFT's, to 45% of their starting temperature, and then to 300 K in a few ps. VASP, in r²SCAN+rVV10 without spin, then relaxed each glass's atoms and volume at 0 K. Springs kept the hot anions from pairing. So fast a quench leaves more disorder than a real glass has, and the composition may really crystallise or unmix.", "cell": "Number 2 of 6. One cell's values scatter about the glass's.", "atoms_in_the_cell": {"Al": 5, "N": 39, "O": 19, "Si": 35}, "structure": {"method": "A learned potential's quench, last relaxed in r²SCAN+rVV10 by our DFT code.", "cubic_cell_side_angstrom": 10.245, "positions_angstrom": {"Al": [[3.78, 3.88, 2.4], [0.8, 2.42, 2.57], [3.26, 1.39, 2.15], [5.29, 6.03, 8.95], [8.48, 3.53, 8.15]], "N": [[2.49, 1.31, 5.67], [5.97, 6.34, 0.39], [9.26, 3.04, 2.34], [2.44, 3.59, 8.39], [5.14, 4.58, 7.81], [6.79, 3.83, 1.3], [0.99, 0.64, 8.82], [3.71, 9.87, 2.41], [2.25, 9.39, 0.03], [7.54, 8.91, 0.51], [4.66, 9.75, 5.42], [4.59, 7.8, 7.57], [8.93, 7.8, 7.22], [3.3, 4.47, 0.74], [4.73, 2.54, 9.66], [3.65, 10.24, 7.95], [9.24, 4.07, 9.88], [6.7, 7.62, 6.13], [4.87, 5.23, 2.84], [3.35, 7.23, 1.61], [1.69, 8.11, 7.72], [9.02, 6.74, 0.1], [6.61, 9.61, 8.24], [7.58, 10.15, 5.68], [2.49, 2.81, 3.27], [6.3, 9.51, 3.16], [6.82, 1.03, 0.67], [1.39, 4.11, 5.74], [5.49, 1.81, 6.83], [0.37, 5.6, 7.99], [3.27, 6.0, 6.33], [0.68, 0.76, 1.77], [1.09, 6.17, 0.43], [4.47, 7.67, 4.22], [7.97, 4.85, 6.91], [2.4, 2.0, 0.62], [8.56, 0.24, 3.02], [0.11, 1.9, 4.34], [7.49, 2.66, 4.79]], "O": [[4.79, 2.36, 2.04], [0.78, 9.63, 4.19], [2.47, 5.81, 3.77], [0.02, 0.29, 6.55], [3.4, 6.42, 9.2], [0.73, 6.77, 5.62], [8.38, 5.22, 4.43], [8.51, 8.0, 4.09], [0.03, 8.54, 1.85], [3.92, 3.55, 5.38], [4.76, 8.93, 10.13], [7.01, 6.78, 8.61], [5.88, 5.0, 5.32], [9.89, 6.21, 2.7], [10.19, 2.88, 7.75], [7.01, 2.97, 8.92], [8.84, 0.58, 9.07], [7.3, 6.39, 2.45], [8.29, 1.89, 7.15]], "Si": [[1.17, 4.02, 7.5], [3.1, 3.17, 9.84], [6.15, 5.41, 1.78], [2.77, 6.02, 0.48], [7.18, 10.02, 1.79], [0.02, 9.86, 2.75], [3.84, 6.54, 3.14], [3.06, 7.05, 7.68], [7.38, 4.36, 5.36], [7.46, 10.24, 9.62], [7.09, 1.52, 6.11], [5.54, 2.96, 8.24], [7.69, 6.52, 7.11], [0.88, 0.68, 5.23], [8.52, 6.49, 3.49], [4.93, 9.23, 8.54], [9.88, 1.18, 7.89], [4.67, 9.32, 3.71], [5.83, 2.46, 0.72], [7.4, 7.23, 0.01], [0.29, 7.17, 7.16], [7.57, 8.93, 6.9], [4.03, 0.76, 6.44], [8.45, 3.64, 1.03], [2.46, 2.92, 5.02], [1.89, 5.69, 5.28], [2.1, 9.63, 8.55], [8.8, 2.12, 3.74], [1.43, 0.68, 0.25], [5.03, 8.04, 5.84], [7.7, 9.42, 4.15], [4.55, 4.76, 6.25], [3.51, 8.85, 1.02], [10.2, 7.03, 1.33], [10.09, 5.54, 9.64]]}}, "density": {"method": "The volume that VASP's r²SCAN+rVV10 gave after the learned potential's quench.", "known_error": "It was 4% from the measured density (root mean square) in 45 oxide glasses and dense films.", "g_per_cm3": 3.04}, "thermal_conductivity": {"method": "Calculated by the harmonic theory of Allen and Feldman, in r²SCAN+rVV10 without spin, by our plane-wave PAW DFT code. That relaxed the cell's atoms again at its volume, to 0.003 eV/Å, and found its force constants by perturbation theory, at 500 eV and Γ. They were interpolated to 4×4×4 wavevectors, with the long-ranged forces of the Born charges. A mode's diffusivity sums its couplings to the others by the heat flux, and we gave that sum's delta function a Gaussian's standard deviation of 1.8 meV, which is four spacings of the lower half of the modes. The modes have Bose–Einstein statistics, and the structure is frozen at every temperature. Anharmonicity, the long free paths of sound waves, any electrons' heat and a film's interfaces are left out.", "known_error": "It usually reads low, and it failed its check on films. For about 55 bulk oxide glasses at room temperature, it gave a median 0.8 of the measured value, and 0.65 to 1.1 for eight in ten. About a quarter of those were measured as diffusivities, which we multiplied by our own heat capacities. For 19 oxide and nitride films the median was 0.8 too, but that range was 0.5 to 1.6, and it predicted the changes between one laboratory's films no better than assuming none. In–Zn and In–Ga–Zn oxides read 0.45 to 0.75, and no oxide of Hf or Zr could be checked. Other temperatures are nearly unchecked, and the cold values can be much lower still, as Si₃N₄'s was at 100 K.", "cautions": ["Some of these results are doubtful; see the notes after them."], "at_300_k_w_per_m_k": 1.43, "along_x_y_and_z_at_300_k_w_per_m_k": [1.41, 1.33, 1.56], "by_temperature_w_per_m_k": {"100 K": 0.519, "150 K": 0.845, "200 K": 1.1, "250 K": 1.29, "300 K": 1.43, "400 K": 1.63, "500 K": 1.74, "600 K": 1.82}, "notes_on_the_results": {"cautions": ["In this cell, halving or doubling the Gaussian changes the value at 100 K by 15%."]}}, "dielectric_response": {"method": "Perturbation theory in r²SCAN+rVV10 by our DFT code, on a shifted 2×2×2 mesh, with the ions' part from the harmonic modes at Γ. One soft mode can dominate that part in a cell.", "known_error": "These weren't themselves checked against measurements. In 356 oxide cells both constants were a median 2% above those of a method in VASP, whose static constant erred by about 25% against measured oxides. That one was 1.6 to 1.8 times too high for five of nine films with much La or Zr, and only 0.4 to 0.6 of the four highest measured constants, those of Nb₂O₅, SrTa₂O₆, LaLuO₃ and a bismuth borate.", "electronic_dielectric_constant": 3.67, "static_dielectric_constant": 8.24, "mean_born_charges_e": {"Al": 2.79, "N": -2.36, "O": -1.99, "Si": 3.31}}, "run_times": ["r²SCAN+rVV10 relaxation, perturbation theory with a field and Allen–Feldman sums in our DFT code (98 atoms): 333 s on 16 vCPUs (AMD EPYC)."]}